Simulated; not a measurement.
{"formula": "Sc5W2C7", "space_group": "Cmmm", "property": "electric field gradients and quadrupole couplings", "method": {"name": "r²SCAN", "program": "dft", "known_error": "In our tests on 74 crystals, 83 quadrupole couplings of various elements lay typically 10% from the measured ones, and within 25% four times in five, though small ones can be far off."}, "notes": ["The gradients are for atoms at rest. Vzz is the tensor's principal value of largest size. A coupling is the size of eQVzz/h, for the isotope's tabulated quadrupole moment Q (Stone, IAEA, INDC(NDS)-0833, 2021). A site's number counts its element's sites in the structure's order.", "Spin–orbit coupling is left out, which can move the gradients at and beside W. In our tests it moved some heavy elements' by next to nothing, and Bi's in Bi₂Se₃ by over half.", "We haven't compared a gradient at W with measurement, so the known error doesn't cover it."], "values": {"sites": {"Sc1": {"Vzz_1e21_V_per_m2": 8.76, "asymmetry": 0.03, "Vzz_axis": "along a", "isotope": "45Sc", "quadrupole_coupling_size_MHz": 46.6, "highest_NQR_line_MHz": 9.98}, "Sc2": {"Vzz_1e21_V_per_m2": 1.99, "asymmetry": 0.16, "Vzz_axis": "at 28° to its shortest bond (to C)", "isotope": "45Sc", "quadrupole_coupling_size_MHz": 10.6, "highest_NQR_line_MHz": 2.26}, "W": {"Vzz_1e21_V_per_m2": -42.5, "asymmetry": 0.5}, "C1": {"Vzz_1e21_V_per_m2": -4.54, "asymmetry": 0.19}, "C2": {"Vzz_1e21_V_per_m2": -2.7, "asymmetry": 0.06}, "C3": {"Vzz_1e21_V_per_m2": -0.45, "asymmetry": 0.2}, "C4": {"Vzz_1e21_V_per_m2": 0.2, "asymmetry": 0.15}}}, "structure": {"cell": {"a": 7.89, "b": 13.839, "c": 3.219}, "sites": [["Sc", "2a", 0, 0, 0], ["Sc", "8q", 0.2086, 0.3722, 0.5], ["W", "4i", 0, 0.2133, 0], ["C", "2b", 0.5, 0, 0], ["C", "4e", 0.25, 0.25, 0], ["C", "4g", 0.3298, 0, 0], ["C", "4j", 0, 0.1177, 0.5]], "relaxed_in": "r²SCAN", "starting_structure": "a calculated one from the Open Quantum Materials Database"}, "ground_state": {"method": "r²SCAN", "program": "dft", "energy_above_hull_meV_per_atom": 0, "magnetic_order": "none"}, "notes_on_the_results": {"notes": ["At W, C1, C2, C3 and C4, a coarser mesh of k-points may change the gradient by up to a quarter, or by 0.04 × 10²¹ V/m² where it is small."]}, "run_times": {"this_property": ["r²SCAN single point with electric field gradients, 2 runs (14 atoms): 7 s (520 k-points) and 12 s (1,080 k-points) on 16 vCPUs (AMD EPYC)."]}}